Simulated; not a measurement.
{"layers_of": "CuCp", "formula": "CuC5H5", "series": "Only the coverage changes.", "abbreviations": {"Cp": "cyclopentadienyl, C5H5"}, "face": "θ-CuAl₂(001)", "about": "Part of a network of reactions for the thermal atomic layer deposition of CuAl2 on itself. The slab was cut from the crystal at rev-vdW-DF2's lattice (a = 6.044, c = 4.870 Å), and is 7.1 Å thick, with its lowest 55% of atoms held and Al outermost. In rev-vdW-DF2 it had the lowest surface energy of 29 endings of 9 low-index faces that aren't polar, each in its smallest cell, at chemical potentials midway between those of the film's equilibria with its two neighbouring solids. In rev-vdW-DF2's tests of this slab with Cl, CO and an adatom, a finer k-mesh than the energies' moved an energy of adsorption by up to 0.07 eV (5.8%), a wider cell (where the site was the same) by 0.02 eV (1.8%), and more held layers by 0.10 eV (8.0%), where the percentages are of those energies' mean size. The film is taken to be this form of the crystal, though it may grow in another, or be amorphous.", "method": "Plane-wave PAW DFT in our DFT code. rev-vdW-DF2 made the structures and vibrations, from starts that learned potentials proposed, and r²SCAN+rVV10, optB88-vdW and RPBE are single points on those structures. optB88-vdW is close kin to rev-vdW-DF2, so their agreement shows little. RPBE has no dispersion, so it binds large fragments too weakly, to the slab and to each other. A star marks what is adsorbed. Energies are electronic, with no zero-point energy unless they say so. PET-MAD ran with D3 dispersion. The slab is Al80Cu30, with its lowest 60 atoms held, in a cell of 1.83 nm² by 27.5 Å, with a dipole correction. Its k-mesh is 2×2 shifted for structures and 3×3 for energies, which are extrapolated from a Gaussian smearing of 0.2 eV. Each energy had a search for lower electronic states. rev-vdW-DF2's also tested for a magnet, and the other methods have spin only where it found one. Each layer is the lowest that was found with every copy whole and touching the slab, and with no atom of the slab over about 1.8 Å from its site. It has to repeat with the cell, so an order that doesn't fit is missed. Copies may not come within bonding distance, of about 1.25 single bonds, except by metal, Si or B atoms, or as bare P. Nothing here tests a layer against breaking up, or against a compound of the film. The cell holds only a few copies, and some counts can't pack evenly in it. So where the binding jumps, and by how much, depends on the cell as well as on the ligand. ", "known_errors": ["Against 9 binding energies of H, O and small molecules on Ru, Rh and Ir, derived from measurements, the mean absolute error was 0.33 eV (29% of the mean size) in rev-vdW-DF2, 0.49 (43%) in r²SCAN+rVV10, 0.33 (29%) in optB88-vdW and 0.29 (25%) in RPBE. In rev-vdW-DF2, all of them were too strong. RPBE's error is mostly that of NH₃ and two alkanes, which it binds too weakly or not at all. In rev-vdW-DF2, 7 differences between them of over 0.2 eV (0.61 on average) were 25% off, and 100% had the right sign. So rev-vdW-DF2 missed our pass mark (0.2 eV and 25%, with differences under 50% off and 85% right in sign). Trends between faces are barely tested. No measured case had a halogen, a precursor or a large ligand, or was on Mo or a compound.", "Against the 7 densest layers seen in vacuum on Ru and Rh, the mean absolute error was 0.10 of a layer (17% of the mean size) in rev-vdW-DF2, 0.14 (23%) in r²SCAN+rVV10, 0.10 (17%) in optB88-vdW and 0.08 (14%) in RPBE. Ours end where one more molecule binds by under 30 kT, partly at assumed temperatures, and Cl's and Br's were 56% and 31% too dense in rev-vdW-DF2, though slow sticking may limit the measured ones. Against 2 measured falls of binding with coverage on Ru, the mean absolute error was 0.18 eV (41% of the mean size) in rev-vdW-DF2, 0.15 (34%) in r²SCAN+rVV10, 0.18 (40%) in optB88-vdW and 0.07 (16%) in RPBE. So rev-vdW-DF2 met our pass mark (20% in the layers, and 0.2 eV and 50% in the falls). No measured case was of a large ligand, or on Mo or a compound.", "For 42 random fragments and faces, a search twice as long from another seed differed by 0.010 eV a copy on average over 216 counts (4% of their mean change with coverage), and 0.24 at worst, where no atom of the slab had moved by over 0.8 Å. Where one had, it was 0.037 eV a copy on average over 69 counts (11% of their mean change with coverage), and 0.23 at worst.", "In 54 random cases with no spin in the narrower cells, VASP's r²SCAN+rVV10 gave the changes in a copy's mean energy with coverage within 0.011 eV of this program's on average (2.4% of their mean size), and 0.05 eV at worst."], "search": "At each count the learned potential PET-MAD began 64 to 96 relaxations, of ordered and random arrangements and of changes to the lowest. Another learned potential also ranked the lowest, with short anneals. DFT relaxed up to 4 of each count, and a lower one may exist.", "reaction": "Cu(solid) + 5 CH4(g) → Cu(Cp)* + 7.5 H2(g)", "how_to_read": "A further copy's energy is the mean for those added since the row before. Structures have z from the clean slab's highest atom, and leave out H. Distances between copies leave out H.", "clean_face_in_rev-vdW-DF2": {"sides_Å": [[13.52, 0.0], [0.0, 13.52]], "repeats_of_its_smallest_cell": 5, "work_function_eV": 4.06, "highest_atoms_Å": "Al 4.99 8.20 -2.27; Al 10.39 10.90 -2.27; Al 2.28 0.08 -2.27; Al 7.69 2.79 -2.27; Al 13.09 5.49 -2.27; Al 8.20 8.53 -2.27; Al 0.09 11.23 -2.27; Al 5.49 0.42 -2.27; Al 10.90 3.12 -2.27; Al 2.79 5.83 -2.27; Al 5.32 4.98 -2.27; Al 10.73 7.69 -2.27; Al 2.62 10.39 -2.27; Al 8.02 13.09 -2.27; Al 13.43 2.28 -2.27; Al 8.53 5.32 -2.27; Al 0.42 8.02 -2.27; Al 5.83 10.73 -2.27; Al 11.23 13.43 -2.27; Al 3.12 2.62 -2.27; Cu 6.76 6.76 -0.96; Cu 12.16 9.46 -0.96; Cu 4.05 12.16 -0.96; Cu 9.46 1.35 -0.96; Cu 1.35 4.05 -0.96; Cu 2.70 8.11 -0.96; Cu 8.11 10.81 -0.96; Cu 0.00 0.00 -0.96; Cu 5.41 2.70 -0.96; Cu 10.81 5.41 -0.96; Al 9.05 6.87 0.00; Al 0.94 9.57 0.00; Al 6.34 12.28 0.00; Al 11.75 1.46 0.00; Al 3.64 4.16 0.00; Al 6.87 4.47 0.00; Al 12.27 7.17 0.00; Al 4.16 9.88 0.00; Al 9.57 12.58 0.00; Al 1.46 1.77 0.00; Al 6.65 9.05 0.00; Al 12.05 11.75 0.00; Al 3.94 0.94 0.00; Al 9.35 3.64 0.00; Al 1.24 6.34 0.00; Al 4.47 6.65 0.00; Al 9.88 9.35 0.00; Al 1.77 12.05 0.00; Al 7.18 1.24 0.00; Al 12.58 3.94 0.00"}, "layers": [{"copies": 1, "per_nm²": 0.5, "each_further_copy_eV": {"rev-vdW-DF2": 5.33, "r²SCAN+rVV10": 6.01, "optB88-vdW": 5.26, "RPBE": 6.24, "range": "0.98 eV, 17% of their mean size (0.75 eV without RPBE)", "signs": "agree"}, "in_rev-vdW-DF2": {"copies_by_their_bonds": {"Cu to 3 Al": 1}, "bonds_to_the_slab_Å": {"Cu–Al": "2.40 to 2.56"}, "mean_bader_charge_e": -1.11, "work_function_eV": 3.99, "largest_move_of_a_slab_atom_Å": 0.41, "structure_Å": "Cu 11.57 2.90 1.83; C 12.08 1.71 3.65; C 10.71 2.12 3.69; C 10.68 3.55 3.71; C 12.02 4.02 3.68; C 12.89 2.88 3.65"}}, {"copies": 2, "per_nm²": 1.1, "each_further_copy_eV": {"rev-vdW-DF2": 5.3, "r²SCAN+rVV10": 5.93, "optB88-vdW": 5.24, "RPBE": 6.81, "range": "1.57 eV, 27% of their mean size (0.69 eV without RPBE)", "signs": "agree"}, "mean_of_all_copies_eV": {"rev-vdW-DF2": 5.31, "r²SCAN+rVV10": 5.97, "optB88-vdW": 5.25, "RPBE": 6.53}, "in_rev-vdW-DF2": {"copies_by_their_bonds": {"Cu to 3 Al": 1, "C to 1 Al (×3); Cu to 4 Al and 1 Cu": 1}, "bonds_to_the_slab_Å": {"Cu–Al": "2.42 to 2.78", "Cu–Cu": "2.42", "C–Al": "2.03 to 2.08"}, "to_the_nearest_other_copy_Å": "2.52", "contacts_of_bonding_length_between_copies": {"Cu–Cu": 1}, "mean_bader_charge_e": -1.58, "work_function_eV": 3.89, "largest_move_of_a_slab_atom_Å": 0.48, "structure_Å": "Cu 1.86 10.60 1.91; C 2.01 9.22 3.63; C 2.38 10.53 4.07; C 1.23 11.37 3.95; C 0.16 10.60 3.44; C 0.65 9.27 3.22; Cu 3.90 12.00 1.41; C 5.11 14.57 2.16; C 4.64 13.40 2.95; C 5.55 12.36 2.85; C 6.71 12.77 2.00; C 6.62 14.32 1.95"}}, {"copies": 3, "per_nm²": 1.6, "each_further_copy_eV": {"rev-vdW-DF2": 5.17, "r²SCAN+rVV10": 5.98, "optB88-vdW": 5.03, "RPBE": 6.68, "range": "1.65 eV, 29% of their mean size (0.95 eV without RPBE)", "signs": "agree"}, "mean_of_all_copies_eV": {"rev-vdW-DF2": 5.27, "r²SCAN+rVV10": 5.97, "optB88-vdW": 5.18, "RPBE": 6.58}, "in_rev-vdW-DF2": {"copies_by_their_bonds": {"C to 1 Al (×3); Cu to 4 Al and 1 Cu": 2, "C to 1 Al; Cu to 3 Al": 1}, "bonds_to_the_slab_Å": {"Cu–Al": "2.43 to 2.87", "Cu–Cu": "2.45 to 2.46", "C–Al": "2.03 to 2.19"}, "to_the_nearest_other_copy_Å": "2.49 to 2.50", "contacts_of_bonding_length_between_copies": {"Cu–Cu": 2}, "mean_bader_charge_e": -1.91, "work_function_eV": 3.82, "largest_move_of_a_slab_atom_Å": 0.64, "structure_Å": "Cu 7.96 3.56 1.92; C 7.71 6.86 3.04; C 7.02 5.83 3.66; C 7.90 4.70 3.79; C 9.14 5.03 3.21; C 9.04 6.39 2.67; Cu 5.64 2.79 1.46; C 3.38 0.94 2.03; C 4.38 1.64 2.89; C 4.07 2.99 2.98; C 2.86 3.30 2.16; C 2.19 1.93 1.93; Cu 9.35 15.05 1.45; C 11.86 13.78 2.19; C 10.69 14.23 2.98; C 9.64 13.33 2.86; C 10.06 12.18 2.00; C 11.60 12.27 1.95"}}, {"copies": 4, "per_nm²": 2.2, "each_further_copy_eV": {"rev-vdW-DF2": 5.58, "r²SCAN+rVV10": 6.17, "optB88-vdW": 5.53, "RPBE": 7.01, "range": "1.48 eV, 24% of their mean size (0.64 eV without RPBE)", "signs": "agree"}, "mean_of_all_copies_eV": {"rev-vdW-DF2": 5.34, "r²SCAN+rVV10": 6.02, "optB88-vdW": 5.26, "RPBE": 6.69}, "in_rev-vdW-DF2": {"copies_by_their_bonds": {"C to 1 Al (×3); Cu to 4 Al and 1 Cu": 3, "Cu to 3 Al": 1}, "bonds_to_the_slab_Å": {"Cu–Al": "2.41 to 2.84", "Cu–Cu": "2.38 to 2.39", "C–Al": "2.04 to 2.08"}, "to_the_nearest_other_copy_Å": "3.23 to 3.68", "mean_bader_charge_e": -1.97, "work_function_eV": 3.72, "largest_move_of_a_slab_atom_Å": 0.65, "structure_Å": "Cu 3.82 11.86 1.36; C 5.04 14.37 2.12; C 4.51 13.26 2.94; C 5.37 12.17 2.91; C 6.55 12.48 2.06; C 6.53 14.02 1.85; Cu 11.90 9.61 1.36; C 14.52 8.46 2.12; C 13.35 8.94 2.91; C 12.30 8.04 2.84; C 12.70 6.87 1.99; C 14.25 6.95 1.92; Cu 6.55 6.82 1.36; C 9.08 5.69 2.16; C 7.91 6.17 2.95; C 6.87 5.26 2.86; C 7.29 4.10 2.01; C 8.84 4.17 1.97; Cu 11.07 12.68 1.89; C 11.82 14.01 3.49; C 10.39 13.99 3.57; C 9.99 12.66 3.88; C 11.16 11.86 4.00; C 12.29 12.69 3.75"}}, {"copies": 5, "per_nm²": 2.7, "each_further_copy_eV": {"rev-vdW-DF2": 4.82, "r²SCAN+rVV10": 5.52, "optB88-vdW": 4.63, "RPBE": 4.9, "range": "0.89 eV, 18% of their mean size (0.89 eV without RPBE)", "signs": "agree"}, "mean_of_all_copies_eV": {"rev-vdW-DF2": 5.24, "r²SCAN+rVV10": 5.92, "optB88-vdW": 5.14, "RPBE": 6.33}, "in_rev-vdW-DF2": {"copies_by_their_bonds": {"Cu to 3 Al": 5}, "bonds_to_the_slab_Å": {"Cu–Al": "2.41 to 2.57"}, "to_the_nearest_other_copy_Å": "3.73 to 3.90", "mean_bader_charge_e": -1.13, "work_function_eV": 4.04, "largest_move_of_a_slab_atom_Å": 0.46, "structure_Å": "Cu 3.49 5.64 1.86; C 3.66 7.22 3.41; C 2.60 6.33 3.74; C 3.17 5.03 3.96; C 4.58 5.14 3.77; C 4.88 6.48 3.43; Cu 11.57 2.92 1.86; C 11.16 4.30 3.52; C 10.58 3.03 3.82; C 11.63 2.08 3.93; C 12.86 2.75 3.71; C 12.58 4.12 3.45; Cu 6.16 13.74 1.87; C 5.45 14.93 3.56; C 5.36 13.55 3.92; C 6.68 13.01 3.94; C 7.59 14.05 3.60; C 6.83 15.24 3.36; Cu 0.80 11.04 1.88; C 0.48 12.38 3.58; C 0.17 11.05 3.98; C 1.37 10.28 3.91; C 2.42 11.14 3.47; C 1.86 12.44 3.26; Cu 8.88 8.35 1.86; C 8.91 10.01 3.32; C 8.01 8.99 3.75; C 8.77 7.81 4.01; C 10.13 8.10 3.73; C 10.22 9.45 3.30"}}, {"copies": 6, "per_nm²": 3.3, "each_further_copy_eV": {"rev-vdW-DF2": 6.24, "r²SCAN+rVV10": 6.91, "optB88-vdW": 6.18, "RPBE": 8.82, "range": "2.64 eV, 38% of their mean size (0.73 eV without RPBE)", "signs": "agree"}, "mean_of_all_copies_eV": {"rev-vdW-DF2": 5.41, "r²SCAN+rVV10": 6.09, "optB88-vdW": 5.31, "RPBE": 6.75}, "in_rev-vdW-DF2": {"copies_by_their_bonds": {"Cu to 3 Al": 2, "C to 1 Al (×3); Cu to 4 Al and 1 Cu": 2, "Cu to 4 Al and 1 Cu": 1, "Cu to 2 Al": 1}, "bonds_to_the_slab_Å": {"Cu–Al": "2.38 to 2.86", "Cu–Cu": "2.39 to 2.44", "C–Al": "2.03 to 2.09"}, "to_the_nearest_other_copy_Å": "2.50 to 3.53", "contacts_of_bonding_length_between_copies": {"Cu–Cu": 2}, "mean_bader_charge_e": -1.33, "work_function_eV": 4.13, "largest_move_of_a_slab_atom_Å": 0.5, "structure_Å": "Cu 7.05 6.81 1.37; C 6.01 7.57 4.12; C 5.98 6.20 4.45; C 7.12 5.58 3.92; C 7.90 6.58 3.25; C 7.18 7.84 3.38; Cu 12.29 2.80 1.95; C 12.23 1.50 3.71; C 12.88 2.70 4.10; C 11.93 3.77 3.96; C 10.71 3.23 3.51; C 10.89 1.82 3.33; Cu 10.65 11.37 1.88; C 10.23 9.68 3.23; C 11.64 9.91 3.29; C 11.85 11.20 3.83; C 10.58 11.78 4.11; C 9.57 10.84 3.74; Cu 4.20 12.32 1.40; C 3.03 9.79 2.17; C 3.45 11.00 2.95; C 2.50 12.01 2.80; C 1.38 11.53 1.94; C 1.51 9.99 1.96; Cu 1.10 3.69 1.39; C 2.26 6.32 2.14; C 1.82 5.13 2.92; C 2.75 4.12 2.84; C 3.91 4.56 2.01; C 3.77 6.10 1.91; Cu 6.15 0.28 1.94; C 5.35 0.44 4.07; C 5.81 1.71 3.63; C 7.21 1.59 3.36; C 7.60 0.25 3.63; C 6.46 -0.47 4.07"}}, {"copies": 7, "per_nm²": 3.8, "mean_of_all_copies_eV": {"rev-vdW-DF2": 5.57, "r²SCAN+rVV10": 6.26, "optB88-vdW": 5.46, "RPBE": 6.99}, "in_rev-vdW-DF2": {"copies_by_their_bonds": {"Cu to 3 Al": 3, "C to 1 Al (×3); Cu to 4 Al and 1 Cu": 2, "C to 1 Al; Cu to 4 Al and 1 Cu": 1, "Cu to 2 Al": 1}, "bonds_to_the_slab_Å": {"Cu–Al": "2.40 to 2.95", "Cu–Cu": "2.39 to 2.51", "C–Al": "2.01 to 2.51"}, "to_the_nearest_other_copy_Å": "2.46 to 3.39", "contacts_of_bonding_length_between_copies": {"Cu–Cu": 4}, "mean_bader_charge_e": -1.18, "work_function_eV": 4.29, "largest_move_of_a_slab_atom_Å": 1.04, "structure_Å": "Cu 6.01 0.32 1.89; C 5.35 -0.21 4.54; C 6.66 0.17 4.87; C 6.96 1.37 4.19; C 5.82 1.76 3.42; C 4.81 0.76 3.64; Cu 13.20 6.26 2.01; C 11.73 6.88 5.14; C 11.17 7.65 4.11; C 12.21 8.03 3.22; C 13.45 7.47 3.72; C 13.11 6.76 4.92; Cu 10.88 12.54 1.88; C 10.08 10.95 3.29; C 11.40 11.29 3.69; C 11.42 12.67 4.02; C 10.10 13.19 3.81; C 9.28 12.12 3.35; Cu 10.80 5.66 1.34; C 8.68 3.14 2.08; C 9.84 3.42 2.79; C 9.91 4.83 3.05; C 8.79 5.43 2.42; C 7.92 4.38 1.84; Cu 1.58 4.44 1.55; C 1.84 2.79 3.00; C 1.05 3.77 3.64; C -0.29 3.28 3.72; C -0.35 2.04 3.14; C 0.96 1.69 2.61; Cu 4.09 12.37 1.44; C 2.83 9.77 2.04; C 3.35 10.83 2.94; C 2.51 11.92 2.92; C 1.36 11.69 2.01; C 1.36 10.16 1.79; Cu 3.90 5.68 2.09; C 4.50 7.23 3.59; C 5.71 6.49 3.56; C 5.44 5.18 4.03; C 4.06 5.10 4.34; C 3.47 6.37 4.09"}}, {"copies": 8, "per_nm²": 4.4, "mean_of_all_copies_eV": {"rev-vdW-DF2": 5.68, "r²SCAN+rVV10": 6.39, "optB88-vdW": 5.57, "RPBE": 7.13}, "in_rev-vdW-DF2": {"copies_by_their_bonds": {"Cu to 3 Al": 5, "C to 1 Al (×3); Cu to 4 Al and 1 Cu": 2, "C to 1 Al; Cu to 4 Al and 1 Cu": 1}, "bonds_to_the_slab_Å": {"Cu–Al": "2.40 to 2.95", "Cu–Cu": "2.40 to 2.51", "C–Al": "2.00 to 2.15"}, "to_the_nearest_other_copy_Å": "2.59 to 3.43", "contacts_of_bonding_length_between_copies": {"Cu–Cu": 3}, "mean_bader_charge_e": -1.24, "work_function_eV": 4.58, "largest_move_of_a_slab_atom_Å": 0.83, "structure_Å": "Cu 4.49 -1.55 1.44; C 1.86 -0.32 2.22; C 3.08 -0.73 2.97; C 4.09 0.19 2.78; C 3.61 1.30 1.91; C 2.08 1.18 1.94; Cu 12.52 2.82 2.02; C 13.52 2.25 4.63; C 14.06 3.34 5.29; C 13.15 4.44 5.16; C 12.05 4.03 4.42; C 12.26 2.64 4.03; Cu 12.23 9.54 1.48; C 10.34 6.66 2.66; C 11.72 6.73 2.29; C 12.28 7.88 3.00; C 11.24 8.44 3.76; C 10.06 7.70 3.55; Cu 5.29 9.50 1.95; C 6.24 10.64 3.61; C 7.12 9.62 3.14; C 6.50 8.36 3.42; C 5.26 8.61 4.06; C 5.10 10.01 4.18; Cu 10.68 11.58 1.94; C 9.80 11.52 3.99; C 11.18 11.85 4.12; C 11.40 13.08 3.45; C 10.16 13.53 2.92; C 9.17 12.56 3.24; Cu 1.07 4.22 1.36; C 2.29 6.60 2.05; C 1.83 5.48 2.91; C 2.72 4.42 2.80; C 3.85 4.79 1.91; C 3.79 6.32 1.87; Cu 7.85 3.43 1.96; C 6.80 4.37 3.79; C 6.38 3.02 3.62; C 7.53 2.18 3.74; C 8.66 3.02 4.00; C 8.20 4.36 4.04; Cu 1.47 10.36 2.16; C 2.00 10.91 6.01; C 1.16 11.31 5.00; C 0.89 10.16 4.13; C 1.58 9.04 4.77; C 2.27 9.50 5.87"}}, {"copies": 9, "per_nm²": 4.9, "mean_of_all_copies_eV": {"rev-vdW-DF2": 5.87, "r²SCAN+rVV10": 6.6, "optB88-vdW": 5.73, "RPBE": 7.39}, "in_rev-vdW-DF2": {"copies_by_their_bonds": {"C to 1 Al (×3); Cu to 4 Al and 1 Cu": 3, "Cu to 3 Al": 3, "Cu to 2 Al": 2, "C to 1 Al; Cu to 3 Al": 1}, "bonds_to_the_slab_Å": {"Cu–Al": "2.38 to 2.95", "Cu–Cu": "2.42 to 2.44", "C–Al": "1.99 to 2.24"}, "to_the_nearest_other_copy_Å": "2.51 to 3.28", "contacts_of_bonding_length_between_copies": {"Cu–Cu": 5}, "mean_bader_charge_e": -1.27, "work_function_eV": 4.78, "largest_move_of_a_slab_atom_Å": 0.92, "structure_Å": "Cu 10.17 7.87 1.97; C 9.58 9.03 4.55; C 10.15 10.32 4.71; C 9.81 11.10 3.61; C 9.03 10.31 2.70; C 8.88 8.99 3.33; Cu 9.31 1.14 1.43; C 10.71 3.72 2.25; C 10.28 2.53 2.99; C 11.13 1.47 2.73; C 12.22 1.92 1.82; C 12.19 3.45 1.94; Cu 1.54 3.72 1.41; C 2.43 6.48 2.17; C 2.07 5.25 2.92; C 3.05 4.29 2.76; C 4.13 4.81 1.86; C 3.95 6.34 1.95; Cu 2.45 1.33 2.05; C 2.21 2.54 5.34; C 3.20 1.59 5.06; C 2.68 0.64 4.13; C 1.32 1.03 3.86; C 1.05 2.21 4.61; Cu 7.06 0.01 1.96; C 7.20 1.65 3.46; C 5.86 1.19 3.37; C 5.84 -0.18 3.78; C 7.16 -0.55 4.14; C 8.01 0.57 3.95; Cu -1.27 9.19 1.45; C -0.24 11.80 2.17; C -0.54 10.56 2.94; C 0.46 9.62 2.73; C 1.48 10.18 1.81; C 1.29 11.70 1.94; Cu 7.96 4.97 1.98; C 7.27 4.15 5.36; C 6.31 4.71 4.50; C 6.96 5.68 3.68; C 8.36 5.68 4.06; C 8.53 4.72 5.08; Cu 12.47 6.73 2.45; C 13.58 5.50 5.72; C 13.79 6.92 5.73; C 12.79 7.51 4.98; C 11.95 6.47 4.42; C 12.47 5.22 4.95; Cu 5.31 9.32 1.96; C 4.31 10.10 3.71; C 3.55 9.06 4.34; C 4.43 8.15 4.93; C 5.75 8.58 4.70; C 5.70 9.80 3.95"}}, {"copies": 10, "per_nm²": 5.5, "mean_of_all_copies_eV": {"rev-vdW-DF2": 5.99, "r²SCAN+rVV10": 6.7, "optB88-vdW": 5.87, "RPBE": 7.58}, "in_rev-vdW-DF2": {"copies_by_their_bonds": {"C to 1 Al (×3); Cu to 4 Al and 1 Cu": 5, "Cu to 3 Al": 5}, "bonds_to_the_slab_Å": {"Cu–Al": "2.44 to 2.85", "Cu–Cu": "2.39", "C–Al": "2.02 to 2.09"}, "to_the_nearest_other_copy_Å": "2.58", "contacts_of_bonding_length_between_copies": {"Cu–Cu": 5}, "mean_bader_charge_e": -1.37, "work_function_eV": 5.15, "largest_move_of_a_slab_atom_Å": 0.86, "structure_Å": "Cu 1.67 4.27 1.37; C -0.97 5.26 2.27; C 0.29 4.88 2.96; C 1.28 5.82 2.72; C 0.74 6.87 1.80; C -0.78 6.77 1.99; Cu 9.77 1.57 1.37; C 7.13 2.56 2.27; C 8.39 2.18 2.97; C 9.38 3.13 2.72; C 8.85 4.17 1.80; C 7.33 4.07 1.99; Cu 4.37 -1.13 1.37; C 1.73 -0.15 2.27; C 2.99 -0.53 2.96; C 3.98 0.42 2.72; C 3.44 1.47 1.80; C 1.92 1.36 1.99; Cu 12.48 9.68 1.37; C 9.84 10.67 2.27; C 11.10 10.29 2.96; C 12.09 11.23 2.72; C 11.55 12.28 1.80; C 10.03 12.18 1.99; Cu 7.07 6.98 1.37; C 4.43 7.96 2.27; C 5.69 7.59 2.96; C 6.68 8.53 2.72; C 6.15 9.57 1.80; C 4.62 9.47 1.99; Cu 12.15 2.23 2.15; C 11.99 3.04 4.95; C 12.53 1.94 4.16; C 11.66 0.80 4.47; C 10.65 1.23 5.31; C 10.85 2.61 5.60; Cu 6.74 13.05 2.15; C 7.15 12.78 4.16; C 6.31 11.61 4.45; C 5.27 12.00 5.28; C 5.43 13.39 5.59; C 6.57 13.86 4.94; Cu 9.45 7.64 2.15; C 8.14 8.00 5.60; C 7.96 6.62 5.30; C 8.98 6.21 4.46; C 9.84 7.36 4.16; C 9.28 8.45 4.94; Cu 1.34 10.34 2.15; C 1.18 11.15 4.94; C 1.73 10.05 4.16; C 0.87 8.91 4.46; C -0.16 9.33 5.30; C 0.04 10.71 5.60; Cu 4.04 4.94 2.15; C 2.74 5.30 5.60; C 3.88 5.75 4.94; C 4.43 4.65 4.16; C 3.58 3.50 4.46; C 2.55 3.91 5.29"}}], "denser_layers": "With 11 copies PET-MAD's relaxations left no such layer: two copies came within bonding distance (16 starts); a copy rose out of contact with the slab (11 starts); a copy broke up (5 starts). DFT didn't try that count. So the last row is where the search ended, and a real layer may saturate before or after it.", "unevenness": "In rev-vdW-DF2 these counts lie above patches of a thinner and a denser layer: 2 (0.15 eV a cell), 4 (0.42 eV a cell). Either the copies gather into islands, or the denser layer rebuilds the face, or the cell or the search missed a lower arrangement.", "whether_the_methods_agree_on_further_copies": {"margin_eV": 0.05, "on_each_member's_sign": {"agree": 6, "disagree": 0}, "on_each_pair's_order": {"agree": 12, "disagree": 2, "too_close_to_tell": 1}}, "doubts": ["Some of these results are doubtful; see the notes after them."], "notes_on_the_results": {"doubts": ["With 7, 8, 9, 10 in the cell, atoms of the slab move by up to 1.0 Å, which the listed structures don't show. So those energies include a lifting of atoms or a rebuilding of the face, which wasn't searched for itself. They can lie several eV a cell above the lowest, so no further copy's energy is listed between such a row and the next."]}, "run_times": ["a search for a fragment's layers with the learned potential PET-MAD (275 atoms): 10,508 s on 16 vCPUs (AMD EPYC).", "anneals by molecular dynamics, and relaxations with a learned potential, and not DFT, 10 runs (121 to 220 atoms): 35 to 152 s each on one shared H100.", "relaxations with a learned potential, and not DFT, 10 runs (121 to 220 atoms): 1 to 6 s each on one shared H100.", "rev-vdW-DF2 relaxation of a slab in our DFT code, 38 runs (110 to 220 atoms): 31 to 1,110 s each on 16 vCPUs (AMD EPYC).", "rev-vdW-DF2 single point on a slab in our DFT code, with a search for lower electronic states, 7 runs (110 to 165 atoms): 26 to 385 s each on 16 vCPUs (AMD EPYC, Intel Xeon).", "r²SCAN+rVV10 single point on a slab in our DFT code, with a search for lower electronic states, 9 runs (110 to 198 atoms): 165 to 396 s each on 16 vCPUs (AMD EPYC).", "optB88-vdW single point on a slab in our DFT code, with a search for lower electronic states, 9 runs (110 to 198 atoms): 61 to 171 s each on 16 vCPUs (AMD EPYC).", "RPBE single point on a slab in our DFT code, with a search for lower electronic states, 9 runs (110 to 198 atoms): 47 to 162 s each on 16 vCPUs (AMD EPYC).", "a run of our DFT code that needed more memory, 3 runs (176 to 198 atoms): 401 to 439 s each on 16 vCPUs (AMD EPYC).", "rev-vdW-DF2 single point on a slab in our DFT code, with a search for lower electronic states, 5 runs (176 to 220 atoms): 232 to 277 s each on 32 vCPUs (AMD EPYC).", "r²SCAN+rVV10 single point on a slab in our DFT code, with a search for lower electronic states, 2 runs (209 to 220 atoms): 245 to 280 s each on 32 vCPUs (AMD EPYC).", "optB88-vdW single point on a slab in our DFT code, with a search for lower electronic states, 2 runs (209 to 220 atoms): 62 to 71 s each on 32 vCPUs (AMD EPYC).", "RPBE single point on a slab in our DFT code, with a search for lower electronic states, 2 runs (209 to 220 atoms): 58 to 59 s each on 32 vCPUs (AMD EPYC)."]}